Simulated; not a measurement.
{"series": "Responses to fields and strains: GaN with 2 Ca on cation sites and 1 X on cation sites, in a cell of 48 formula units, stress-free", "what_changes": "the element X", "about": "These values are gathered from the members' own records, and the series may have further members that aren't given here. A pair of members is compared in the methods that have both. The methods disagree on it if two put it in opposite orders, each by more than any stated margin, and it's otherwise too close to tell if one is within that margin. Signs are counted likewise. A percentage is null where the mean size is within the margin. Agreement between methods doesn't show that they're right.", "quantities": [{"quantity": "the wurtzite phase's static permittivity along c", "methods_and_checks": ["DFT, for one domain at 0 K, from structures that the learned potential PET-MAD proposed. Each functional has its own relaxations. Against measurements, the static permittivity of stress-free cells in r²SCAN+rVV10 had errors of +0 to +1% (2 values) in GaN."], "members": [{"member": "Nb", "r²SCAN+rVV10": 11.23, "r²SCAN": 11.33, "PBEsol": 11.96, "LDA": 11.47, "HSE06": 10.95}, {"member": "Ta", "r²SCAN+rVV10": 11.09, "r²SCAN": 11.18, "PBEsol": 11.79, "LDA": 11.32, "HSE06": 10.81}], "agreement": {"margin": 0.05, "all methods": {"on_each_member's_sign": {"agree": 2, "disagree": 0}, "on_each_pair's_order": {"agree": 1, "disagree": 0}}, "r²SCAN against r²SCAN+rVV10": {"on_each_member's_sign": {"agree": 2, "disagree": 0}, "on_each_pair's_order": {"agree": 1, "disagree": 0}, "mean_difference": 0.095, "mean_absolute_difference_as_percent_of_the_mean_size": 0.9, "mean_absolute_difference_in_changes_between_members_as_percent_of_their_mean_size": 7.1}, "PBEsol against r²SCAN+rVV10": {"on_each_member's_sign": {"agree": 2, "disagree": 0}, "on_each_pair's_order": {"agree": 1, "disagree": 0}, "mean_difference": 0.715, "mean_absolute_difference_as_percent_of_the_mean_size": 6.4, "mean_absolute_difference_in_changes_between_members_as_percent_of_their_mean_size": 21.4}, "LDA against r²SCAN+rVV10": {"on_each_member's_sign": {"agree": 2, "disagree": 0}, "on_each_pair's_order": {"agree": 1, "disagree": 0}, "mean_difference": 0.235, "mean_absolute_difference_as_percent_of_the_mean_size": 2.1, "mean_absolute_difference_in_changes_between_members_as_percent_of_their_mean_size": 7.1}, "HSE06 against r²SCAN+rVV10": {"on_each_member's_sign": {"agree": 2, "disagree": 0}, "on_each_pair's_order": {"agree": 1, "disagree": 0}, "mean_difference": -0.28, "mean_absolute_difference_as_percent_of_the_mean_size": 2.5, "mean_absolute_difference_in_changes_between_members_as_percent_of_their_mean_size": 0.0}}}, {"quantity": "the wurtzite phase's e33, in C/m²", "methods_and_checks": ["DFT, for one domain at 0 K, from structures that the learned potential PET-MAD proposed. Each functional has its own relaxations. This quantity wasn't checked against measurements in GaN."], "members": [{"member": "Nb", "r²SCAN+rVV10": 0.87, "r²SCAN": 0.8, "PBEsol": 0.83, "LDA": 0.9, "HSE06": 0.84}, {"member": "Ta", "r²SCAN+rVV10": 0.87, "r²SCAN": 0.8, "PBEsol": 0.83, "LDA": 0.9, "HSE06": 0.84}], "agreement": {"margin": 0.015, "all methods": {"on_each_member's_sign": {"agree": 2, "disagree": 0}, "on_each_pair's_order": {"agree": 0, "disagree": 0, "too_close_to_tell": 1}}, "r²SCAN against r²SCAN+rVV10": {"on_each_member's_sign": {"agree": 2, "disagree": 0}, "on_each_pair's_order": {"agree": 0, "disagree": 0, "too_close_to_tell": 1}, "mean_difference": -0.07, "mean_absolute_difference_as_percent_of_the_mean_size": 8.0, "mean_absolute_difference_in_changes_between_members_as_percent_of_their_mean_size": null}, "PBEsol against r²SCAN+rVV10": {"on_each_member's_sign": {"agree": 2, "disagree": 0}, "on_each_pair's_order": {"agree": 0, "disagree": 0, "too_close_to_tell": 1}, "mean_difference": -0.04, "mean_absolute_difference_as_percent_of_the_mean_size": 4.6, "mean_absolute_difference_in_changes_between_members_as_percent_of_their_mean_size": null}, "LDA against r²SCAN+rVV10": {"on_each_member's_sign": {"agree": 2, "disagree": 0}, "on_each_pair's_order": {"agree": 0, "disagree": 0, "too_close_to_tell": 1}, "mean_difference": 0.03, "mean_absolute_difference_as_percent_of_the_mean_size": 3.4, "mean_absolute_difference_in_changes_between_members_as_percent_of_their_mean_size": null}, "HSE06 against r²SCAN+rVV10": {"on_each_member's_sign": {"agree": 2, "disagree": 0}, "on_each_pair's_order": {"agree": 0, "disagree": 0, "too_close_to_tell": 1}, "mean_difference": -0.03, "mean_absolute_difference_as_percent_of_the_mean_size": 3.4, "mean_absolute_difference_in_changes_between_members_as_percent_of_their_mean_size": null}}}, {"quantity": "the wurtzite phase's d33 with its plane clamped, in pm/V", "methods_and_checks": ["DFT, for one domain at 0 K, from structures that the learned potential PET-MAD proposed. Each functional has its own relaxations. This quantity wasn't checked against measurements in GaN."], "members": [{"member": "Nb", "r²SCAN+rVV10": 2.44, "r²SCAN": 2.28, "PBEsol": 2.47, "LDA": 2.51, "HSE06": 2.36}, {"member": "Ta", "r²SCAN+rVV10": 2.43, "r²SCAN": 2.27, "PBEsol": 2.46, "LDA": 2.49, "HSE06": 2.37}], "agreement": {"margin": 0.05, "all methods": {"on_each_member's_sign": {"agree": 2, "disagree": 0}, "on_each_pair's_order": {"agree": 0, "disagree": 0, "too_close_to_tell": 1}}, "r²SCAN against r²SCAN+rVV10": {"on_each_member's_sign": {"agree": 2, "disagree": 0}, "on_each_pair's_order": {"agree": 0, "disagree": 0, "too_close_to_tell": 1}, "mean_difference": -0.16, "mean_absolute_difference_as_percent_of_the_mean_size": 6.6, "mean_absolute_difference_in_changes_between_members_as_percent_of_their_mean_size": null}, "PBEsol against r²SCAN+rVV10": {"on_each_member's_sign": {"agree": 2, "disagree": 0}, "on_each_pair's_order": {"agree": 0, "disagree": 0, "too_close_to_tell": 1}, "mean_difference": 0.03, "mean_absolute_difference_as_percent_of_the_mean_size": 1.2, "mean_absolute_difference_in_changes_between_members_as_percent_of_their_mean_size": null}, "LDA against r²SCAN+rVV10": {"on_each_member's_sign": {"agree": 2, "disagree": 0}, "on_each_pair's_order": {"agree": 0, "disagree": 0, "too_close_to_tell": 1}, "mean_difference": 0.065, "mean_absolute_difference_as_percent_of_the_mean_size": 2.7, "mean_absolute_difference_in_changes_between_members_as_percent_of_their_mean_size": null}, "HSE06 against r²SCAN+rVV10": {"on_each_member's_sign": {"agree": 2, "disagree": 0}, "on_each_pair's_order": {"agree": 0, "disagree": 0, "too_close_to_tell": 1}, "mean_difference": -0.07, "mean_absolute_difference_as_percent_of_the_mean_size": 2.9, "mean_absolute_difference_in_changes_between_members_as_percent_of_their_mean_size": null}}}, {"quantity": "the wurtzite phase's thickness coupling kt², in %", "methods_and_checks": ["DFT, for one domain at 0 K, from structures that the learned potential PET-MAD proposed. Each functional has its own relaxations. This quantity wasn't checked against measurements in GaN."], "members": [{"member": "Nb", "r²SCAN+rVV10": 2.1, "r²SCAN": 1.8, "PBEsol": 1.9, "LDA": 2.2, "HSE06": 2.0}, {"member": "Ta", "r²SCAN+rVV10": 2.1, "r²SCAN": 1.8, "PBEsol": 1.9, "LDA": 2.2, "HSE06": 2.0}], "agreement": {"margin": 0.15, "all methods": {"on_each_member's_sign": {"agree": 2, "disagree": 0}, "on_each_pair's_order": {"agree": 0, "disagree": 0, "too_close_to_tell": 1}}, "r²SCAN against r²SCAN+rVV10": {"on_each_member's_sign": {"agree": 2, "disagree": 0}, "on_each_pair's_order": {"agree": 0, "disagree": 0, "too_close_to_tell": 1}, "mean_difference": -0.3, "mean_absolute_difference_as_percent_of_the_mean_size": 14.3, "mean_absolute_difference_in_changes_between_members_as_percent_of_their_mean_size": null}, "PBEsol against r²SCAN+rVV10": {"on_each_member's_sign": {"agree": 2, "disagree": 0}, "on_each_pair's_order": {"agree": 0, "disagree": 0, "too_close_to_tell": 1}, "mean_difference": -0.2, "mean_absolute_difference_as_percent_of_the_mean_size": 9.5, "mean_absolute_difference_in_changes_between_members_as_percent_of_their_mean_size": null}, "LDA against r²SCAN+rVV10": {"on_each_member's_sign": {"agree": 2, "disagree": 0}, "on_each_pair's_order": {"agree": 0, "disagree": 0, "too_close_to_tell": 1}, "mean_difference": 0.1, "mean_absolute_difference_as_percent_of_the_mean_size": 4.8, "mean_absolute_difference_in_changes_between_members_as_percent_of_their_mean_size": null}, "HSE06 against r²SCAN+rVV10": {"on_each_member's_sign": {"agree": 2, "disagree": 0}, "on_each_pair's_order": {"agree": 0, "disagree": 0, "too_close_to_tell": 1}, "mean_difference": -0.1, "mean_absolute_difference_as_percent_of_the_mean_size": 4.8, "mean_absolute_difference_in_changes_between_members_as_percent_of_their_mean_size": null}}}, {"quantity": "the wurtzite phase's C33, in GPa", "methods_and_checks": ["DFT, for one domain at 0 K, from structures that the learned potential PET-MAD proposed. Each functional has its own relaxations. Against measurements, the stiffness of stress-free cells in r²SCAN+rVV10 had errors of −2 to +5% (5 values) in GaN."], "members": [{"member": "Nb", "r²SCAN+rVV10": 355.0, "r²SCAN": 352.0, "PBEsol": 336.0, "LDA": 359.0, "HSE06": 355.0}, {"member": "Ta", "r²SCAN+rVV10": 356.0, "r²SCAN": 352.0, "PBEsol": 336.0, "LDA": 359.0, "HSE06": 355.0}], "agreement": {"margin": 1.5, "all methods": {"on_each_member's_sign": {"agree": 2, "disagree": 0}, "on_each_pair's_order": {"agree": 0, "disagree": 0, "too_close_to_tell": 1}}, "r²SCAN against r²SCAN+rVV10": {"on_each_member's_sign": {"agree": 2, "disagree": 0}, "on_each_pair's_order": {"agree": 0, "disagree": 0, "too_close_to_tell": 1}, "mean_difference": -3.5, "mean_absolute_difference_as_percent_of_the_mean_size": 1.0, "mean_absolute_difference_in_changes_between_members_as_percent_of_their_mean_size": null}, "PBEsol against r²SCAN+rVV10": {"on_each_member's_sign": {"agree": 2, "disagree": 0}, "on_each_pair's_order": {"agree": 0, "disagree": 0, "too_close_to_tell": 1}, "mean_difference": -19.5, "mean_absolute_difference_as_percent_of_the_mean_size": 5.5, "mean_absolute_difference_in_changes_between_members_as_percent_of_their_mean_size": null}, "LDA against r²SCAN+rVV10": {"on_each_member's_sign": {"agree": 2, "disagree": 0}, "on_each_pair's_order": {"agree": 0, "disagree": 0, "too_close_to_tell": 1}, "mean_difference": 3.5, "mean_absolute_difference_as_percent_of_the_mean_size": 1.0, "mean_absolute_difference_in_changes_between_members_as_percent_of_their_mean_size": null}, "HSE06 against r²SCAN+rVV10": {"on_each_member's_sign": {"agree": 2, "disagree": 0}, "on_each_pair's_order": {"agree": 0, "disagree": 0, "too_close_to_tell": 1}, "mean_difference": -0.5, "mean_absolute_difference_as_percent_of_the_mean_size": 0.1, "mean_absolute_difference_in_changes_between_members_as_percent_of_their_mean_size": null}}}]}